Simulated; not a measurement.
{"formula": "K3Ce3PaS8", "space_group": "R-3m", "property": "relaxed structure and formation energy", "method": {"name": "r²SCAN+rVV10", "program": "dft", "known_error": "On compounds of Pa to Cm in our tests, with or without rVV10, it missed over 50 measured formation enthalpies by 0.07 to 0.08 eV per atom and 147 volumes by 2.2% on average. Its competing phases and elements may have used any of our builds. Put on one zero, their energies agreed within 0.13 meV per atom in nine of ten, but about one magnetic run in fifty ended in another state."}, "notes": ["A learned potential took the relaxation's first steps, and DFT finished it. No distortion of lower symmetry was looked for, except any that an order of spins or orbitals brings, so the crystal may be unstable against one.", "The values with spin–orbit coupling rest on a further run, with no atom moved and the spins started along c. All the others leave it out. With Pa to Cm we haven't tested the coupling's effect on the formation energy against measurement, and it can differ much between functionals and between programs.", "The hull is built from a list of measured and predicted phases of these elements, in the same method. Most of those were relaxed by a learned potential and then loosely by DFT, which in a few left the potential's cell as it was.", "In our tests the cohesive energies of Th to Cm missed by up to 1 eV per atom.", "A label such as S1 counts that element's sites, in the structure's order.", "The formation energy is relative to bcc K, fcc Ce, tetragonal Pa and orthorhombic S₈.", "Our list of phases has no other structure of this formula, so none was compared.", "Few compounds of Pa have been made, so a missing competing phase is likelier than usual.", "r²SCAN leaves the 4f electron of trivalent Ce at the Fermi level, which can make an insulator a metal. A partly filled 4f shell has several states in r²SCAN, and a calculation can end in one that is up to 0.1 eV per atom above the lowest.", "A partly filled 5f shell has several states in r²SCAN, and a calculation can end in one that is up to 0.1 eV per atom above the lowest, with another gap and another ranking of the magnetic orders.", "The moments on protactinium are the spins alone, without the orbital moment, which opposes the spin and is usually as large or larger. The real moments on protactinium, and their order, may be quite different, or they may vanish.", "Protactinium has no stable isotope, so this crystal is radioactive.", "With spin–orbit coupling a gap in r²SCAN+rVV10 is usually too narrow, so it needn't be nearer the real one than the gap without.", "r²SCAN+rVV10 can choose the wrong magnetic order, or give one to a crystal that really has none.", "The moment on Ce is the spin alone, without the orbital moment, which opposes the spin and is usually larger."], "caution": "Some of these results are doubtful; see the notes after them.", "values": {"formation_energy_eV_per_atom": -2.082, "energy_above_hull_meV_per_atom": 30, "cohesive_energy_eV_per_atom": 5.23, "band_gap_eV": 0.52, "gap_is_direct": true, "least_direct_gap_eV": 0.52, "density_g_per_cm3": 3.84, "volume_Å3_per_atom": 29.59, "magnetic_order": "ferromagnetic", "kind_of_order_is_decided_in_this_method": false, "net_moment_μB_per_formula_unit": 4.0, "formation_energy_with_spin_orbit_eV_per_atom": -2.08, "band_gap_with_spin_orbit_eV": 0.4, "dimensions_of_bonding": 3, "is_polar": false, "nearest_neighbours_Å": {"Pa–S": 2.75, "Ce–S": 2.86, "K–S": 3.22}, "neighbours": {"K": "6 S at 3.22 Å [KS₆ octahedron, angles 77 to 103°]", "Ce": "6 S (2 at 2.86 and 4 at 2.87 Å) [CeS₆ octahedron, angles 81 to 99°]", "Pa": "6 S at 2.75 Å [PaS₆ octahedron, angles 86 to 94°]", "S1": "3 Ce at 2.86 Å and 3 K at 3.22 Å", "S2": "1 Pa at 2.75 Å, 2 Ce at 2.87 Å and 2 K at 3.22 Å"}, "lowest_mixture_of_other_formulas": [{"formula": "KCeS2", "space_group": "R-3m", "share_of_atoms": 0.533, "formation_energy_eV_per_atom": -2.144, "structure_is_from": "the Materials Project"}, {"formula": "Ce2PaS5", "space_group": "Pnma", "share_of_atoms": 0.267, "formation_energy_eV_per_atom": -2.277, "structure_is_by_analogy": true}, {"formula": "K2PaS3", "space_group": "C2/m", "share_of_atoms": 0.2, "formation_energy_eV_per_atom": -1.804, "structure_is_from": "Alexandria"}], "energy_above_that_mixture_meV_per_atom": 30}, "structure": {"cell": {"a": 8.374, "c": 21.923}, "sites": [["K", "9d", 0.5, 0, 0.5], ["Ce", "9e", 0.5, 0, 0], ["Pa", "3a", 0, 0, 0], ["S", "6c", 0, 0, 0.2637], ["S", "18h", 0.1598, 0.8402, 0.0672]], "relaxed_in": "r²SCAN+rVV10", "before_relaxation": {"source": "a calculated one from the Alexandria database", "space_group": "R-3m", "cell": {"a": 8.357, "c": 22.373}, "sites": [["K", "9d", 0.5, 0, 0.5], ["Ce", "9e", 0.5, 0, 0], ["Pa", "3a", 0, 0, 0], ["S", "6c", 0, 0, 0.2649], ["S", "18h", 0.1591, 0.8409, 0.0655]]}}, "notes_on_the_results": {"notes": ["Through its 6 S, Ce shares edges with 4 Ce and 2 Pa. Through its 6 S, Pa shares edges with 6 Ce. That count leaves out K.", "The magnetic order is undecided, since the lowest states are too close to rank with confidence.", "The magnetic order is in doubt, since the runs that ranked the orders may have filled the orbitals differently.", "The band gap is direct, at Γ. Both edges of the gap belong to the majority spin. r²SCAN puts the filled 5f levels of protactinium too high and the empty ones too low, so the real gap may be much wider than r²SCAN's.", "Spin–orbit coupling changes the gap by at most a third, and on average narrows the direct gaps by under a third of the least one, so the bands are taken not to be inverted by it."]}, "run_times": {"relaxation_and_ground_state": ["The learned potential PET-MAD, first guess at the structure, which DFT may not use (15 atoms): 10 s on 4 vCPUs (AMD EPYC).", "r²SCAN+rVV10 single point, 3 runs (15 atoms, spin-polarised): from 2.5 min (50 k-points, light settings) to 9.3 min (3×3×3 k-mesh) on 4 vCPUs (Intel Xeon), summing to 15 min.", "r²SCAN+rVV10 single point, 11 runs (spin-polarised): from 92 s (30 atoms, 25 k-points, light settings) to 33 min (30 atoms, 108 k-points) on 16 vCPUs (Intel Xeon), summing to 90 min.", "r²SCAN+rVV10 relaxation (15 atoms, 4×4×4 k-mesh, spin-polarised, 6 steps): 3.2 min on 16 vCPUs (Intel Xeon).", "r²SCAN+rVV10 single point (15 atoms, 50 k-points, light settings): 16 s on 4 vCPUs (Intel Xeon).", "r²SCAN+rVV10 single point with band energies, 3 runs (15 atoms, spin-polarised): from 4.3 min (3×3×3 k-mesh, bands at 10 k-points) to 10 min (108 k-points, bands at 50 k-points) on 16 vCPUs (Intel Xeon), summing to 22 min.", "r²SCAN+rVV10+SOC single point with band energies, 2 runs (15 atoms, 3×3×3 k-mesh): 4.5 min (bands at 10 k-points) and 9.8 min (with a search for the band edges over many further k-points) on 16 vCPUs (Intel Xeon).", "Together these used 36 vCPU-hours."]}}